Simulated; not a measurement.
{"formula": "LaNi2Cu2", "space_group": "I4/mmm", "property": "electric field gradients and quadrupole couplings", "method": {"name": "r²SCAN", "program": "our DFT code", "known_error": "In our tests on 74 crystals, 83 quadrupole couplings of various elements lay typically 10% from the measured ones, and within 25% four times in five, though small ones can be far off."}, "notes": ["The gradients are for atoms at rest. Vzz is the tensor's principal value of largest size. A coupling is the size of eQVzz/h, for the isotope's tabulated quadrupole moment Q (Stone, IAEA, INDC(NDS)-0833, 2021).", "The gradient at Ni is less sure than the known error says. In our repeats of gradients over 0.3 × 10²¹ V/m² that passed our other checks, our DFT code's and VASP's sizes differed by over a quarter at 17 of 48 sites of Ni and 12 of 44 of Ir, against 4% of all others."], "caution": "Some of these results are doubtful; see the notes after them.", "structure": {"cell": {"a": 3.876, "c": 10.557}, "sites": [["La", "2a", 0, 0, 0], ["Ni", "4e", 0, 0, 0.3893], ["Cu", "4d", 0, 0.5, 0.25]], "relaxed_in": "r²SCAN", "starting_structure": "a calculated one from the Open Quantum Materials Database"}, "values": {"sites": {"La": {"Vzz_1e21_V_per_m2": 0.27, "asymmetry": 0.0, "isotope": "139La", "quadrupole_coupling_size_MHz": 1.33, "highest_NQR_line_MHz": 0.286}, "Ni": {"Vzz_1e21_V_per_m2": -3.47, "asymmetry": 0.0, "isotope": "61Ni", "quadrupole_coupling_size_MHz": 13.6, "highest_NQR_line_MHz": 6.8}, "Cu": {"Vzz_1e21_V_per_m2": 0.81, "asymmetry": 0.0, "Vzz_axis": "along c", "isotope": "63Cu", "quadrupole_coupling_size_MHz": 4.29, "highest_NQR_line_MHz": 2.15}}}, "ground_state": {"method": "r²SCAN", "program": "our DFT code", "energy_above_hull_meV_per_atom": 98, "magnetic_order": "none"}, "notes_on_the_results": {"notes": ["By Löwdin's projections, Cu's d orbitals hold 9.76 electrons, and dxy + dx²−y² − (dxz + dyz)/2 − dz² is 0.00, with z along the axis of Vzz. These counts move charge from anions to cations, so they compare only between sites with like neighbours, and to about 0.03 electron. A positive imbalance makes Vzz more positive, but uneven p orbitals, which aren't counted, often outweigh it.", "At La and Ni, a coarser mesh of k-points may change the gradient by up to a quarter, or by 0.04 × 10²¹ V/m² where it is small."]}, "run_times": {"this_property": ["Our DFT code, r²SCAN single point with electric field gradients, 2 runs (5 atoms): 30 s (2,304 k-points) and 54 s (5,400 k-points) on 4 vCPUs (Intel Xeon).", "Our DFT code, r²SCAN single point (5 atoms, 1,125 k-points): 26 s on 4 vCPUs (Intel Xeon).", "Together these used 7.3 vCPU-minutes."]}}